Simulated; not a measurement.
{"defect": "Zn in place of Si", "place": "1.6 Å into the amorphous SiO₂ from interface 2, amorphous InGaZnO₄ over amorphous SiO₂", "stack": "amorphous SiO₂ on amorphous InGaZnO₄ (model 2)", "series": ["Zn on the Si site of amorphous SiO₂ in a stack of amorphous SiO₂ on amorphous InGaZnO₄ (model 2), by its depth at interface 2, amorphous InGaZnO₄ over amorphous SiO₂"], "model": "The clean cell has 245 atoms and is 11.0 × 11.0 Å in the plane. It repeats 14 Å of amorphous InGaZnO₄ and 13 Å of amorphous SiO₂, with no vacuum. The periodic stack has 14 Å of amorphous InGaZnO₄ and 13 Å of amorphous SiO₂, with two abrupt interfaces and no hydrogen. Both glasses were melted and quenched together, with walls to keep their cations from mixing, on the learned potential NEP89, and then annealed on the learned potential PET-MAD, while a restraint kept the layers from polarising along the normal. This one was chosen from 8 that r²SCAN relaxed, by their energies, gaps, built-in fields and odd coordinations. r²SCAN aged it by keeping whichever of 280 local disturbances lowered it, and relaxed its atoms and its period at a fixed area. It is one model of many possible local structures.", "method": "Plane-wave PAW DFT in our DFT code, with waves that fade out about a cutoff of 510 eV and end at 561, the one k-point (¼, ¼, ¼) and 0.01 eV of Gaussian smearing. The meta-GGA r²SCAN and the screened hybrid HSE06 each relaxed all the atoms, at a fixed lattice. The learned potential PET-MAD, which knows no charge, relaxed 50 starts near this site and proposed 20 forms. Rough neutral single points, and then the relaxed states' orbitals, suggested which charges could be stable with the Fermi level between about -0.8 and 4.2 eV on HSE06's scale below. No charge past ±4 was tried, nor past ±2 in a cell that differs from the clean one only by an O atom or an added H. r²SCAN relaxed the likeliest forms, and some that were built by rule, with the charge +4, +3, +2, +1, 0, −1 or −2. In each charge that it held, it also relaxed any new form among the lowest two that another learned potential found from those forms and 32 or more distortions. That search had two rounds, whose starts and forms are counted together, repeats included. The second had more and other distortions, and handed up to twice as many forms to r²SCAN. HSE06 relaxed the lowest of them and further starts, with the charge +2, +1, 0, −1 or −2. Each charge's lowest state was then solved again, in every functional, with a free spin and a search for lower electronic states. A charge counts only if it stays at the defect. Its periodic images are removed by this study's own solution of Komsa and Pasquarello's model, with a Gaussian charge and a fitted dipole between layers of calculated permittivity, lined up at the far atoms. As a check, HSE06 relaxed each state again in a cell of twice the area, without that search. A layer's band edges are calculated apart, in the same functional on a k-mesh, and lined up by the potential at its inner atoms. They are the bulk material's, and lack a thin layer's confinement, though a monolayer's are those of the lone sheet. A crystal's have r²SCAN's shift from spin–orbit coupling, which nothing else has, and a glass's lie in the tails of its bands. No energy has vibrations or temperature.", "known_errors": "Against 10 measured levels of dangling bonds at Si and SiC under SiO₂, HSE06 was 0.58 eV off on average (28% of the gap). That failed our check, as it did no better between like cases than predicting no change. On Si its +1/0 levels were on average 0.31 eV too low (28%), and its 0/−1 levels 0.13 eV too high (12%). On SiC those of a C adatom over a second-layer C, which may not be the measured centre, were 2.01 eV too high (62%). Against 46 measured levels of main-group defects in bulk crystals, placed in the middle of such stacks' channels, HSE06 gave a value for 43, and was 0.13 eV off on average (7% of the gap). That missed our marks, but beat predicting no change between like cases. Against 24 measured levels of transition metals placed likewise, HSE06 was 0.18 eV off on average (13% of the gap). That passed our check. Against 9 measured levels in insulators, which are less surely assigned, HSE06 gave a value for 7, and was 0.54 eV off on average (8% of the insulator's calculated gap), mostly too low. That missed our marks, but beat predicting no change between like cases. Against 36 measured valence offsets at insulators, HSE06 was 0.73 eV off on average (36% of their size), mostly too low. That missed our marks, but beat predicting no change between like cases. HSE06's isotropic hyperfine couplings were a median of 22% from 9 measured ones. That missed our marks, but beat predicting no change between like cases. This stack's HSE06 barrier for holes from amorphous InGaZnO₄ into amorphous SiO₂, as a mean over its interfaces, is 0.48 eV (30%) under one laboratory's measurement. A 4×4 k-mesh moved r²SCAN's formation energies of seven defects by up to 0.03 eV (about 1%) in a stack on Si that is 12 Å wide, and a Si vacancy's by 0.18 eV (about 5%) in one of 11 Å. The search for forms had one round unless the method says two, and it can miss a lower one, above all in a glass. After one round, a harder search put some charge over 0.1 eV lower in r²SCAN in 18 of 70 random defects, by 0.55 eV on average (19% of those formation energies) and up to 1.3. After two, a third round did so in 8 of 50 others, by 0.47 eV on average (23% of those formation energies) and up to 1.0. A state with fewer than two unpaired electrons had our DFT code's light search for lower electronic states, and its standard one lowered none of 180 such states. In 139 defects, VASP's r²SCAN levels on the same structures differed by 0.02 eV on average (0.8% of the first layer's HSE06 gap).", "notes": ["In HSE06 these atoms have left their sites in the clean stack, by up to 2.2 Å: in charge +2, Zn50, O92 and O227; in charge +1 and 0, O92; in charge −1 and −2, Zn246 and Zn50. The energies and levels of such a charge include that rearrangement.", "In HSE06's charge −1 and −2 the stack has rebonded well beyond the defect, and an atom over 5 Å away has moved by over 1 Å. Its energy and levels include that rearrangement.", "In HSE06's charge +2 and +1 the stack's own anions have bonded to each other (O81–O92 and O92–O227), which takes two holes. A level that makes such a bond may be the stack's own, and the search reaches it beside only some defects.", "A cell of twice the area moves HSE06's energy of charge +1 by +0.36 eV, 0 by +0.18 eV and −2 by +0.29 eV, so the values aren't converged to better than that.", "In HSE06's charge +2 the atoms that have moved or rebonded reach nearly or right across the cell, so that form may need its own periodic images. ", "The defect may have further levels in its own layer's wider gap, since a charge whose orbital lies in the bands of amorphous InGaZnO₄ can't be kept on it here."], "conventions": "Edges, levels and orbitals count from each functional's own valence edge of amorphous InGaZnO₄, where that layer comes nearest to the defect. A formation energy has the Fermi level there, and exchanges atoms with hcp Zn and Si. A solid element has its r²SCAN structure, a dense k-mesh, and no spin unless it's Cr, Mn, Fe, Co or Ni. A hybrid's energy for a metal is a doubtful zero, as the program often warned there of an unstable state, and its search lowered Co and Ni by 0.1 to 0.3 eV an atom. Atoms keep their numbers in the clean stack. The near atoms' places count from the defect's centre, with z across the layers. Each is at its periodic image nearest that, so a bond may cross the cell's edge. An IAO charge is an atom's charge in our DFT code's intrinsic atomic orbitals. A distortion includes any shift of whole layers against each other, which so small a cell can exaggerate.", "the_site_in_the_clean_stack_in_HSE06": {"atoms": [{"atom": "Si146", "bonds_angstrom": ["O 1.612", "O 1.617", "O 1.624", "O 1.660"], "bond_angles_degrees": [107.4, 108.0, 108.4, 108.5, 112.0, 112.6], "iao_charge": 1.78}]}, "band_edges_eV": {"HSE06": {"amorphous InGaZnO₄": {"valence": 0.0, "conduction": 2.62}, "amorphous SiO₂": {"valence": -0.82, "conduction": 6.65}}, "HISS": {"amorphous InGaZnO₄": {"valence": 0.0, "conduction": 3.55}, "amorphous SiO₂": {"valence": -0.97, "conduction": 7.58}}, "TASK": {"amorphous InGaZnO₄": {"valence": 0.0, "conduction": 2.47}, "amorphous SiO₂": {"valence": -1.03, "conduction": 7.47}}, "r²SCAN": {"amorphous InGaZnO₄": {"valence": 0.0, "conduction": 1.51}, "amorphous SiO₂": {"valence": -0.8, "conduction": 5.57}}}, "lowest held charges as the Fermi level rises through the gap of amorphous InGaZnO₄": {"HSE06": ["+2", "+1", "−2"], "HISS": ["+2", "+1", "−2"], "TASK": ["+1", "−2"], "r²SCAN": ["+1", "−2"]}, "charge_transition_levels": [{"charges": "+2/+1", "eV": {"HSE06": 0.56, "HISS": 0.91, "TASK": -0.57}, "against amorphous InGaZnO₄": {"in the gap": ["HSE06", "HISS"], "under the valence edge": ["TASK"]}, "in_HSE06": {"both_charges_can_be_the_lowest": true, "mass_weighted_distortion_angstrom_root_u": 22.2, "note": "The two charges differ in their bonds, so the distortion and any relaxation energy include that rebonding, which may have a barrier.", "from the edges of amorphous InGaZnO₄, eV": {"over_valence": 0.56, "under_conduction": 2.06}, "from the edges of amorphous SiO₂, eV": {"over_valence": 1.38, "under_conduction": 6.09}}}, {"charges": "+1/0", "eV": {"HSE06": 1.44, "HISS": 1.9, "TASK": 0.33, "r²SCAN": 0.44}, "against amorphous InGaZnO₄": {"in the gap": ["HSE06", "HISS", "TASK", "r²SCAN"]}, "in_HSE06": {"both_charges_can_be_the_lowest": false, "mass_weighted_distortion_angstrom_root_u": 10.0, "note": "The two charges differ in their bonds, so the distortion and any relaxation energy include that rebonding, which may have a barrier.", "from the edges of amorphous InGaZnO₄, eV": {"over_valence": 1.44, "under_conduction": 1.19}, "from the edges of amorphous SiO₂, eV": {"over_valence": 2.26, "under_conduction": 5.22}, "at the fixed atoms of charge +1": {"vertical_level_eV": 3.35, "relaxation_energy_eV": 1.92}, "eV in a cell of twice the area": 1.26}}, {"charges": "+1/−2", "eV": {"HSE06": 1.36, "HISS": 1.76, "TASK": 0.32, "r²SCAN": 0.39}, "against amorphous InGaZnO₄": {"in the gap": ["HSE06", "HISS", "TASK", "r²SCAN"]}, "in_HSE06": {"both_charges_can_be_the_lowest": true, "mass_weighted_distortion_angstrom_root_u": 30.4, "note": "The two charges differ in their bonds, so the distortion and any relaxation energy include that rebonding, which may have a barrier.", "from the edges of amorphous InGaZnO₄, eV": {"over_valence": 1.36, "under_conduction": 1.27}, "from the edges of amorphous SiO₂, eV": {"over_valence": 2.18, "under_conduction": 5.3}, "eV in a cell of twice the area": 1.34}}, {"charges": "0/−1", "eV": {"HSE06": 1.7, "HISS": 1.86, "TASK": 0.76, "r²SCAN": 0.67}, "against amorphous InGaZnO₄": {"in the gap": ["HSE06", "HISS", "TASK", "r²SCAN"]}, "in_HSE06": {"both_charges_can_be_the_lowest": false, "mass_weighted_distortion_angstrom_root_u": 28.7, "note": "The two charges differ in their bonds, so the distortion and any relaxation energy include that rebonding, which may have a barrier.", "from the edges of amorphous InGaZnO₄, eV": {"over_valence": 1.7, "under_conduction": 0.93}, "from the edges of amorphous SiO₂, eV": {"over_valence": 2.52, "under_conduction": 4.96}, "eV in a cell of twice the area": 1.52}}, {"charges": "−1/−2", "eV": {"HSE06": 0.94, "HISS": 1.52, "TASK": -0.12, "r²SCAN": 0.04}, "against amorphous InGaZnO₄": {"in the gap": ["HSE06", "HISS", "r²SCAN"], "under the valence edge": ["TASK"]}, "in_HSE06": {"both_charges_can_be_the_lowest": false, "mass_weighted_distortion_angstrom_root_u": 6.6, "note": "The two charges differ in their bonds, so the distortion and any relaxation energy include that rebonding, which may have a barrier.", "from the edges of amorphous InGaZnO₄, eV": {"over_valence": 0.94, "under_conduction": 1.68}, "from the edges of amorphous SiO₂, eV": {"over_valence": 1.76, "under_conduction": 5.72}, "at the fixed atoms of charge −1": {"vertical_level_eV": 2.42, "relaxation_energy_eV": 1.48}, "eV in a cell of twice the area": 1.24}}], "U = E(q+1) + E(q−1) − 2E(q), in eV, by q": {"+1": {"HSE06": 0.87, "HISS": 0.99, "TASK": 0.9}, "0": {"HSE06": 0.26, "HISS": -0.05, "TASK": 0.43, "r²SCAN": 0.24}, "−1": {"HSE06": -0.76, "HISS": -0.34, "TASK": -0.88, "r²SCAN": -0.63}}, "charge_states": [{"charge": "+2", "formation_energy_eV": {"HSE06": 5.28, "HISS": 4.84}, "in_HSE06": {"net_spin_moment_mu_B": 0, "atoms": [{"atom": "Zn246", "bonds_angstrom": {"O112": 1.784, "O108": 1.873, "O125": 2.007}, "bond_angles_degrees": [91.5, 128.9, 129.2], "iao_charge": 1.53}, {"atom": "In22", "bonds_angstrom": {"O206": 1.982, "O209": 2.047, "O83": 2.117, "O227": 2.148}, "bond_angles_degrees": [101.4, 103.2, 103.7, 105.2, 119.0, 122.3], "iao_charge": 1.3, "iao_charge_in_the_clean_stack": 1.26}, {"atom": "O81", "bonds_angstrom": {"O92": 1.415, "Ga9": 1.935, "Ga14": 2.066}, "bond_angles_degrees": [103.3, 113.2, 128.3], "iao_charge": -0.39, "iao_charge_in_the_clean_stack": -0.89}, {"atom": "O92", "bonds_angstrom": {"O227": 1.408, "O81": 1.415}, "bond_angles_degrees": [107.6], "iao_charge": -0.02, "iao_charge_in_the_clean_stack": -1.03}, {"atom": "In35", "bonds_angstrom": {"O188": 2.039, "O225": 2.121, "O209": 2.135, "O94": 2.136, "O69": 2.214}, "iao_charge": 1.22, "iao_charge_in_the_clean_stack": 1.19}, {"atom": "O227", "bonds_angstrom": {"O92": 1.408, "Zn53": 2.094, "In22": 2.148}, "bond_angles_degrees": [99.3, 101.5, 153.7], "iao_charge": -0.53, "iao_charge_in_the_clean_stack": -1.0}, {"atom": "Zn41", "bonds_angstrom": {"O219": 1.848, "O189": 1.856, "O139": 2.1}, "bond_angles_degrees": [93.5, 110.8, 139.2], "iao_charge": 1.49, "iao_charge_in_the_clean_stack": 1.5}, {"atom": "O61", "bonds_angstrom": {"Si148": 1.652, "Si142": 1.681}, "bond_angles_degrees": [144.9], "iao_charge": -0.94, "iao_charge_in_the_clean_stack": -0.96}], "new_bonds_angstrom": {"In35–O69": 2.21, "Zn46–O88": 2.16, "Zn47–O103": 2.04, "Zn50–O108": 2.06, "Zn50–O125": 1.97, "Zn50–O240": 2.19, "Zn53–O139": 2.11, "O81–O92": 1.41, "O92–O227": 1.41, "O108–Zn246": 1.87, "O112–Zn246": 1.78, "O125–Zn246": 2.01}, "broken_bonds_angstrom": {"In22–O81": 3.03, "In22–O92": 2.75, "In35–O227": 4.23, "Zn41–O61": 2.59, "Zn45–O189": 2.98, "Zn46–O228": 2.49, "Zn50–O81": 4.2, "Zn50–O92": 3.12, "Zn50–O103": 3.74, "Zn50–O135": 4.0, "Zn53–O73": 3.02, "Zn54–O209": 2.56}, "largest_move_of_a_host_atom_angstrom": {"within 5 Å": 2.26, "beyond": 0.85}, "included_correction_for_periodic_images_eV": 0.21, "near_atoms_angstrom": {"Zn246": [-0.28, -0.08, -0.48], "O108": [0.68, 1.36, 0.26], "O125": [0.75, -1.4, 0.63], "O112": [-1.98, -0.14, -1.0], "Zn50": [1.68, 0.09, 1.52], "Si166": [1.74, 2.56, 0.21], "O92": [-0.67, 1.93, 2.44], "Si148": [1.15, -2.96, 0.5], "Si159": [-2.86, -1.42, -0.65], "O227": [-1.98, 1.5, 2.19], "O240": [3.01, 1.69, 0.84], "O123": [-2.08, -2.78, -0.98], "O124": [-3.22, -1.46, 0.97], "O199": [1.69, -3.22, -1.0], "O74": [2.02, -0.05, 3.33], "O67": [2.14, 3.05, -1.24], "O61": [-0.08, -3.95, 0.97], "Zn53": [-2.17, -0.11, 3.51], "O139": [-1.42, -2.08, 3.56], "In22": [-2.71, 3.23, 1.15], "O81": [-0.73, 2.95, 3.42], "O206": [-3.37, 3.14, -0.72], "O83": [-1.01, 4.48, 1.0], "Zn41": [-0.03, -3.65, 3.53], "Ga9": [0.19, 4.43, 2.57], "Si142": [-1.29, -5.0, 0.43], "O219": [1.15, -2.79, 4.67], "Ga14": [-0.52, 2.26, 5.35], "O94": [4.24, 3.17, 2.64], "O209": [-3.89, 4.1, 2.58], "O189": [-0.89, -5.29, 3.39], "In35": [-5.23, 3.42, 4.1], "O225": [5.34, 1.6, 5.12], "O69": [4.16, 4.13, 5.44], "O188": [-4.28, 4.85, 5.2]}}}, {"charge": "+1", "formation_energy_eV": {"HSE06": 5.85, "HISS": 5.76, "r²SCAN": 7.1}, "in_HSE06": {"net_spin_moment_mu_B": 1, "atoms": [{"atom": "Zn246", "bonds_angstrom": {"O112": 1.825, "O125": 1.866, "O108": 1.929}, "bond_angles_degrees": [110.5, 116.9, 125.5], "iao_charge": 1.52}, {"atom": "O92", "bonds_angstrom": {"O227": 1.303, "In22": 2.13}, "bond_angles_degrees": [103.1], "iao_charge": -0.23, "iao_charge_in_the_clean_stack": -1.03}, {"atom": "O227", "bonds_angstrom": {"O92": 1.303, "Zn53": 2.028}, "bond_angles_degrees": [108.8], "iao_charge": -0.33, "iao_charge_in_the_clean_stack": -1.0}, {"atom": "In22", "bonds_angstrom": {"O206": 1.983, "O209": 2.062, "O83": 2.074, "O92": 2.13}, "bond_angles_degrees": [102.5, 102.8, 109.8, 110.1, 112.6, 118.4], "iao_charge": 1.3, "iao_charge_in_the_clean_stack": 1.26}, {"atom": "O81", "bonds_angstrom": {"Ga9": 1.82, "Ga14": 1.902, "Zn50": 1.946}, "bond_angles_degrees": [96.4, 115.0, 128.1], "iao_charge": -0.94, "iao_charge_in_the_clean_stack": -0.89}, {"atom": "In35", "bonds_angstrom": {"O188": 2.029, "O94": 2.103, "O225": 2.147, "O209": 2.18, "O69": 2.291}, "iao_charge": 1.23, "iao_charge_in_the_clean_stack": 1.19}, {"atom": "Zn50", "bonds_angstrom": {"O74": 1.906, "O81": 1.946, "O108": 2.007, "O135": 2.184}, "bond_angles_degrees": [76.2, 84.0, 101.2, 116.5, 134.0, 148.2], "iao_charge": 1.52, "iao_charge_in_the_clean_stack": 1.54}, {"atom": "O103", "bonds_angstrom": {"Si166": 1.619, "Zn47": 1.97, "Ga9": 1.995}, "bond_angles_degrees": [97.3, 121.4, 129.5], "iao_charge": -1.0, "iao_charge_in_the_clean_stack": -1.0}], "new_bonds_angstrom": {"In35–O69": 2.29, "Zn47–O103": 1.97, "Zn50–O108": 2.01, "Zn53–O139": 2.09, "O92–O227": 1.3, "O108–Zn246": 1.93, "O112–Zn246": 1.83, "O125–Zn246": 1.87}, "broken_bonds_angstrom": {"In22–O81": 3.22, "In22–O227": 2.74, "In35–O227": 3.28, "Zn50–O92": 2.73, "Zn50–O103": 3.26}, "largest_move_of_a_host_atom_angstrom": {"within 5 Å": 1.3, "beyond": 0.72}, "hirshfeld_spins": {"O92": 0.47, "O227": 0.47}, "hyperfine_couplings_MHz": [{"atom": "O92", "isotope": "O-17", "isotropic": -49.6, "principal_values": [-227.5, 36.2, 42.5]}, {"atom": "O227", "isotope": "O-17", "isotropic": -47.0, "principal_values": [-222.6, 38.5, 43.1]}, {"atom": "In22", "isotope": "In-115", "isotropic": -71.7, "principal_values": [-76.9, -70.5, -67.7]}, {"atom": "Zn53", "isotope": "Zn-67", "isotropic": -7.9, "principal_values": [-8.8, -8.1, -6.7]}], "localised_orbitals": [{"eV": 2.69, "spin": "down", "filling": 0.0, "share_on_the_near_atoms": 0.91, "largest_shares": {"O227": 0.45, "O92": 0.45}}], "included_correction_for_periodic_images_eV": 0.01, "near_atoms_angstrom": {"Zn246": [-0.02, -0.02, 0.02], "O112": [-1.66, -0.07, -0.77], "O125": [0.76, -1.42, 0.98], "O108": [0.57, 1.68, 0.71], "Si159": [-2.63, -1.3, -0.58], "Zn50": [0.54, 1.31, 2.69], "O92": [-2.05, 1.43, 1.83], "Si148": [1.23, -2.88, 0.64], "Si166": [1.76, 2.71, 0.33], "O123": [-1.93, -2.71, -0.9], "O124": [-3.16, -1.42, 1.0], "O199": [1.67, -3.09, -0.9], "O240": [3.15, 1.94, 0.66], "O67": [1.84, 3.12, -1.21], "O74": [1.9, 0.15, 3.36], "O61": [0.0, -3.92, 1.15], "O227": [-2.97, 1.21, 2.72], "In22": [-2.55, 3.37, 1.1], "O81": [-0.31, 2.92, 3.36], "O135": [-0.58, 0.62, 4.43], "O103": [1.68, 4.02, 1.27], "Zn53": [-2.29, -0.21, 4.01], "O206": [-3.35, 3.31, -0.72], "O83": [-0.88, 4.59, 1.1], "Ga9": [0.35, 4.48, 2.68], "Ga14": [-0.4, 2.38, 5.18], "O94": [4.38, 3.16, 2.64], "O209": [-3.69, 4.15, 2.64], "Zn47": [3.27, 4.73, 2.19], "In35": [-5.09, 3.31, 4.08], "O225": [5.39, 1.5, 5.1], "O69": [4.24, 4.02, 5.48], "O188": [-4.25, 4.78, 5.2]}}, "change of HSE06's formation energy in a cell of twice the area, eV": 0.36, "higher_forms_without_the_electronic_search": {"HSE06": [{"eV_higher": 0.08, "net_spin_moment_mu_B": 1, "new_bonds_angstrom": {"In35–O69": 2.25, "Zn47–O103": 1.97, "Zn50–O108": 2.03, "Zn53–O92": 2.07, "Zn53–O139": 2.07, "O92–O227": 1.3, "O108–Zn246": 1.93, "O112–Zn246": 1.82, "O125–Zn246": 1.87}, "broken_bonds_angstrom": {"In22–O81": 3.05, "In22–O92": 3.0, "In35–O227": 3.84, "Zn45–O63": 2.65, "Zn50–O92": 2.42, "Zn50–O103": 3.3, "Zn53–O227": 2.71}}]}}, {"charge": "0", "formation_energy_eV": {"HSE06": 7.28, "HISS": 7.66, "r²SCAN": 7.54}, "in_HSE06": {"net_spin_moment_mu_B": 0, "atoms": [{"atom": "Zn246", "bonds_angstrom": {"O112": 1.824, "O125": 1.855, "O108": 1.937}, "bond_angles_degrees": [113.1, 113.5, 125.0], "iao_charge": 1.52}, {"atom": "In22", "bonds_angstrom": {"O206": 2.027, "O209": 2.076, "O92": 2.086, "O83": 2.116}, "bond_angles_degrees": [92.9, 96.7, 100.4, 108.9, 110.1, 143.7], "iao_charge": 1.29, "iao_charge_in_the_clean_stack": 1.26}, {"atom": "O81", "bonds_angstrom": {"Ga9": 1.84, "Ga14": 1.933, "Zn50": 1.948}, "bond_angles_degrees": [94.3, 113.8, 124.7], "iao_charge": -0.93, "iao_charge_in_the_clean_stack": -0.89}, {"atom": "O227", "bonds_angstrom": {"O92": 1.468, "Zn53": 2.013, "In35": 2.155}, "bond_angles_degrees": [80.1, 119.3, 148.8], "iao_charge": -0.57, "iao_charge_in_the_clean_stack": -1.0}, {"atom": "Zn45", "bonds_angstrom": {"O228": 1.924, "O72": 1.956, "O187": 2.057, "O189": 2.112}, "bond_angles_degrees": [82.6, 89.1, 98.7, 111.4, 114.1, 149.9], "iao_charge": 1.5, "iao_charge_in_the_clean_stack": 1.5}, {"atom": "O63", "bonds_angstrom": {"Ga13": 1.858, "Ga7": 1.871, "In27": 2.465}, "bond_angles_degrees": [113.9, 116.0, 123.1], "iao_charge": -0.86, "iao_charge_in_the_clean_stack": -0.89}, {"atom": "Zn50", "bonds_angstrom": {"O74": 1.881, "O81": 1.948, "O108": 2.025, "O135": 2.197}, "bond_angles_degrees": [76.5, 84.4, 95.3, 119.8, 139.4, 144.4], "iao_charge": 1.51, "iao_charge_in_the_clean_stack": 1.54}, {"atom": "O92", "bonds_angstrom": {"O227": 1.468, "In22": 2.086}, "bond_angles_degrees": [102.7], "iao_charge": -0.52, "iao_charge_in_the_clean_stack": -1.03}], "new_bonds_angstrom": {"Zn47–O103": 2.02, "Zn50–O108": 2.02, "O92–O227": 1.47, "O108–Zn246": 1.94, "O112–Zn246": 1.82, "O125–Zn246": 1.86}, "broken_bonds_angstrom": {"In22–O81": 2.85, "In22–O227": 2.8, "Zn45–O63": 2.63, "Zn50–O92": 3.6, "Zn50–O103": 3.32}, "largest_move_of_a_host_atom_angstrom": {"within 5 Å": 2.27, "beyond": 0.66}, "localised_orbitals": [{"eV": 0.1, "spin": "both", "filling": 1.0, "share_on_the_near_atoms": 0.28, "largest_shares": {"O227": 0.37, "O92": 0.24, "O209": 0.06}}, {"eV": 0.26, "spin": "both", "filling": 1.0, "share_on_the_near_atoms": 0.43, "largest_shares": {"O227": 0.42, "O92": 0.4}}], "included_correction_for_periodic_images_eV": 0.0, "near_atoms_angstrom": {"Zn246": [0.0, 0.0, 0.0], "O112": [-1.66, 0.0, -0.76], "O125": [0.75, -1.43, 0.92], "O108": [0.52, 1.73, 0.7], "Si159": [-2.6, -1.26, -0.6], "Zn50": [0.57, 1.3, 2.68], "Si148": [1.24, -2.88, 0.63], "Si166": [1.75, 2.72, 0.34], "O123": [-1.85, -2.65, -0.96], "O124": [-3.12, -1.41, 0.97], "O199": [1.7, -3.11, -0.91], "O240": [3.07, 1.9, 0.77], "O74": [1.87, 0.11, 3.34], "O67": [1.92, 3.1, -1.21], "O92": [-3.0, 1.39, 2.24], "O61": [0.05, -3.95, 1.15], "In22": [-2.47, 3.18, 1.31], "O81": [-0.39, 2.9, 3.24], "O135": [-0.62, 0.61, 4.39], "O206": [-3.26, 3.21, -0.55], "Zn53": [-2.39, 0.03, 3.97], "O83": [-0.9, 4.58, 1.09], "Ga9": [0.36, 4.47, 2.63], "O227": [-3.27, 1.81, 3.62], "Ga14": [-0.48, 2.38, 5.1], "O209": [-3.63, 4.32, 2.6], "O189": [-0.69, -5.32, 3.66], "In35": [-4.9, 3.16, 4.01], "O187": [-1.24, 3.75, 6.11], "O228": [-1.98, -4.56, 5.87], "Zn45": [-0.28, -5.46, 5.73], "Ga13": [0.61, -2.55, 7.82], "O72": [1.62, 5.43, 6.16], "O63": [0.27, -4.37, 8.05], "In27": [2.05, 4.93, 8.18], "Ga7": [-1.28, -4.72, 9.04]}}, "change of HSE06's formation energy in a cell of twice the area, eV": 0.18, "higher_forms_without_the_electronic_search": {"r²SCAN": [{"eV_higher": 0.24, "net_spin_moment_mu_B": 0, "new_bonds_angstrom": {"In35–O69": 2.3, "Zn47–O103": 1.97, "Zn50–O108": 2.02, "Zn53–O139": 2.25, "O92–O227": 1.51, "O108–Zn246": 1.93, "O112–Zn246": 1.83, "O125–Zn246": 1.89}, "broken_bonds_angstrom": {"In22–O81": 2.83, "In35–O227": 3.55, "Zn50–O103": 3.38}}, {"eV_higher": 0.42, "net_spin_moment_mu_B": 0, "new_bonds_angstrom": {"O92–O112": 1.49, "O108–Zn246": 1.78, "O112–Zn246": 2.11, "O125–Zn246": 1.81}}, {"eV_higher": 0.68, "net_spin_moment_mu_B": 0, "new_bonds_angstrom": {"In35–O69": 2.37, "Zn41–O125": 1.97, "Zn47–O103": 2.02, "Zn50–O108": 2.01, "Zn53–O92": 2.18, "Zn53–O139": 2.12, "O92–O227": 1.53, "O108–Zn246": 1.97, "O112–Zn246": 1.8, "O206–Zn246": 1.96}, "broken_bonds_angstrom": {"Zn41–O61": 2.8, "Zn50–O92": 3.53, "Zn50–O103": 3.24}}, {"eV_higher": 0.85, "net_spin_moment_mu_B": 0, "new_bonds_angstrom": {"Zn47–O103": 1.99, "Zn50–O108": 2.0, "Zn53–O92": 1.93, "O92–Zn246": 2.02, "O108–Zn246": 1.94, "O112–Zn246": 1.84, "O125–Zn246": 1.9}, "broken_bonds_angstrom": {"Zn50–O103": 3.33, "Zn53–O73": 3.21}}, {"eV_higher": 1.04, "net_spin_moment_mu_B": 0, "new_bonds_angstrom": {"Zn53–O92": 2.06, "O92–Zn246": 1.97, "O108–Zn246": 1.84, "O112–Zn246": 1.84, "O125–Zn246": 1.94}, "broken_bonds_angstrom": {"Zn53–O73": 3.3}}, {"eV_higher": 1.13, "net_spin_moment_mu_B": 0, "new_bonds_angstrom": {"O92–Zn246": 1.92, "O108–Zn246": 1.83, "O112–Zn246": 1.82, "O125–Zn246": 1.95}}, {"eV_higher": 1.19, "net_spin_moment_mu_B": 0, "new_bonds_angstrom": {"Zn41–O125": 1.93, "Zn53–O92": 2.1, "Zn53–O139": 2.1, "O92–Zn246": 1.91, "O108–Zn246": 1.79, "O112–Zn246": 1.78}, "broken_bonds_angstrom": {"Zn41–O61": 2.83, "Zn53–O73": 3.18}}]}}, {"charge": "−1", "formation_energy_eV": {"HSE06": 8.98, "HISS": 9.51, "r²SCAN": 8.21}, "in_HSE06": {"net_spin_moment_mu_B": 1, "atoms": [{"atom": "Zn246", "bonds_angstrom": {"O112": 1.827, "O108": 1.948, "O206": 1.981, "O92": 2.192}, "bond_angles_degrees": [81.1, 87.5, 96.4, 110.0, 112.4, 137.0], "iao_charge": 1.55}, {"atom": "O92", "bonds_angstrom": {"Zn53": 1.962, "Zn246": 2.192, "In22": 2.249}, "bond_angles_degrees": [86.4, 106.3, 158.4], "iao_charge": -0.71, "iao_charge_in_the_clean_stack": -1.03}, {"atom": "Ga2", "bonds_angstrom": {"O73": 1.775, "O227": 1.884, "O225": 1.908, "O68": 1.925}, "bond_angles_degrees": [91.5, 92.2, 107.6, 114.2, 115.7, 128.2], "iao_charge": 1.03, "iao_charge_in_the_clean_stack": 1.02}, {"atom": "O84", "bonds_angstrom": {"In26": 2.005, "In38": 2.125, "In39": 2.127}, "bond_angles_degrees": [107.6, 113.8, 124.9], "iao_charge": -0.84, "iao_charge_in_the_clean_stack": -0.79}, {"atom": "O231", "bonds_angstrom": {"Ga10": 1.889, "In21": 2.066, "In39": 2.103}, "bond_angles_degrees": [100.3, 127.8, 131.6], "iao_charge": -0.84, "iao_charge_in_the_clean_stack": -0.78}, {"atom": "Zn45", "bonds_angstrom": {"O228": 1.921, "O72": 1.957, "O187": 2.036, "O189": 2.069}, "bond_angles_degrees": [83.2, 89.7, 102.4, 115.3, 116.7, 141.2], "iao_charge": 1.5, "iao_charge_in_the_clean_stack": 1.5}, {"atom": "O63", "bonds_angstrom": {"Ga13": 1.863, "Ga7": 1.874, "In27": 2.369}, "bond_angles_degrees": [115.1, 116.8, 125.3], "iao_charge": -0.86, "iao_charge_in_the_clean_stack": -0.89}, {"atom": "Zn50", "bonds_angstrom": {"O125": 1.862, "O74": 1.875, "O108": 1.932}, "bond_angles_degrees": [109.3, 120.4, 129.4], "iao_charge": 1.52, "iao_charge_in_the_clean_stack": 1.54}], "new_bonds_angstrom": {"Ga2–O227": 1.88, "In35–O69": 2.33, "Zn47–O103": 2.0, "Zn50–O108": 1.93, "Zn50–O125": 1.86, "Zn53–O92": 1.96, "Zn53–O139": 2.06, "O92–Zn246": 2.19, "O108–Zn246": 1.95, "O112–Zn246": 1.83, "O206–Zn246": 1.98}, "broken_bonds_angstrom": {"Ga2–O84": 3.18, "Ga2–O231": 3.11, "Zn45–O63": 2.89, "Zn50–O81": 3.57, "Zn50–O92": 2.52, "Zn50–O103": 3.87, "Zn50–O135": 3.64, "Zn53–O73": 3.6, "Zn53–O227": 2.62}, "largest_move_of_a_host_atom_angstrom": {"within 5 Å": 1.79, "beyond": 1.13}, "hirshfeld_spins": {"O92": 0.81}, "hyperfine_couplings_MHz": [{"atom": "O92", "isotope": "O-17", "isotropic": -52.9, "principal_values": [-313.2, 76.2, 78.2]}, {"atom": "O81", "isotope": "O-17", "isotropic": -29.1, "principal_values": [-62.9, -12.5, -11.9]}, {"atom": "Zn53", "isotope": "Zn-67", "isotropic": -20.8, "principal_values": [-23.1, -20.0, -19.4]}, {"atom": "Zn246", "isotope": "Zn-67", "isotropic": -10.7, "principal_values": [-12.5, -10.9, -8.7]}], "localised_orbitals": [{"eV": 2.12, "spin": "down", "filling": 0.0, "share_on_the_near_atoms": 0.93, "largest_shares": {"O92": 0.74}}], "included_correction_for_periodic_images_eV": -0.19, "near_atoms_angstrom": {"O108": [0.63, 1.57, 0.4], "Zn50": [0.85, 0.12, 1.65], "O112": [-1.62, -0.12, -0.99], "Zn246": [-1.21, 1.49, -0.24], "O125": [0.51, -1.63, 1.13], "O92": [-1.54, 0.89, 1.84], "Si159": [-2.52, -1.33, -0.59], "Si166": [1.76, 2.71, 0.28], "Si148": [1.15, -3.0, 0.7], "O123": [-1.73, -2.72, -0.82], "O124": [-3.08, -1.33, 0.99], "O199": [1.63, -3.1, -0.85], "O74": [1.67, 0.12, 3.34], "O240": [3.22, 2.01, 0.46], "O206": [-2.84, 2.6, -0.09], "O67": [1.65, 3.33, -1.18], "Zn53": [-2.15, -0.22, 3.34], "O61": [0.04, -4.16, 1.18], "In22": [-2.48, 2.91, 2.13], "In21": [3.47, 0.42, 4.24], "O227": [-3.58, 1.94, 3.72], "O68": [-4.13, -0.73, 3.63], "In26": [-1.98, -2.6, 5.56], "O189": [-0.77, -5.35, 3.65], "Ga2": [-4.24, 0.67, 4.95], "O231": [4.3, -1.23, 5.16], "O187": [-1.33, 3.71, 6.13], "O225": [5.07, 1.56, 5.07], "In39": [-5.28, -2.63, 4.49], "O73": [-3.48, 0.74, 6.55], "O84": [-3.89, -2.28, 6.07], "O228": [-1.96, -4.59, 5.89], "Ga10": [3.57, -1.05, 6.89], "Zn45": [-0.34, 5.42, 5.66], "Ga13": [0.61, -2.53, 7.87], "O72": [1.56, 5.46, 6.16], "O63": [0.32, -4.34, 8.19], "In38": [-4.14, -2.94, 8.07], "In27": [1.99, 4.99, 8.18], "Ga7": [-1.28, -4.75, 9.08]}}, "change of HSE06's formation energy in a cell of twice the area, eV": 0.0, "higher_forms_without_the_electronic_search": {"HSE06": [{"eV_higher": 0.1, "net_spin_moment_mu_B": 1, "new_bonds_angstrom": {"Zn47–O103": 2.03, "Zn50–O108": 2.01, "Zn50–O125": 1.88, "Zn53–O92": 2.07, "O92–Zn246": 2.29, "O108–Zn246": 1.93, "O112–Zn246": 1.82, "O206–Zn246": 2.0}, "broken_bonds_angstrom": {"Ga14–O239": 2.4, "Zn45–O63": 2.76, "Zn50–O81": 3.35, "Zn50–O103": 3.96, "Zn50–O135": 3.56, "Zn53–O73": 3.07}}, {"eV_higher": 0.42, "net_spin_moment_mu_B": 1, "new_bonds_angstrom": {"Zn47–O103": 2.01, "Zn50–O108": 2.0, "Zn53–O92": 2.05, "O108–Zn246": 1.91, "O112–Zn246": 1.84, "O125–Zn246": 1.87}, "broken_bonds_angstrom": {"Zn45–O63": 2.72, "Zn50–O103": 3.36, "Zn53–O73": 2.98}}], "r²SCAN": [{"eV_higher": 0.12, "net_spin_moment_mu_B": 1, "new_bonds_angstrom": {"Zn47–O103": 2.0, "Zn50–O108": 2.01, "Zn53–O92": 1.95, "O92–Zn246": 2.03, "O108–Zn246": 1.94, "O112–Zn246": 1.84, "O125–Zn246": 1.9}, "broken_bonds_angstrom": {"Zn45–O63": 2.6, "Zn50–O103": 3.35, "Zn53–O73": 3.23}}, {"eV_higher": 0.21, "net_spin_moment_mu_B": 1, "new_bonds_angstrom": {"In35–O69": 2.35, "Zn47–O103": 2.03, "Zn50–O108": 1.97, "Zn50–O125": 1.86, "Zn53–O92": 1.94, "O92–Zn246": 2.1, "O108–Zn246": 2.05, "O112–Zn246": 1.82, "O206–Zn246": 2.0}, "broken_bonds_angstrom": {"Zn45–O63": 2.69, "Zn50–O81": 3.68, "Zn50–O92": 3.75, "Zn50–O103": 3.9, "Zn50–O135": 3.84, "Zn53–O73": 3.32}}, {"eV_higher": 0.34, "net_spin_moment_mu_B": 1, "new_bonds_angstrom": {"Zn53–O92": 2.09, "O92–Zn246": 2.0, "O108–Zn246": 1.85, "O112–Zn246": 1.86, "O125–Zn246": 1.93}, "broken_bonds_angstrom": {"Zn53–O73": 3.35}}, {"eV_higher": 0.52, "net_spin_moment_mu_B": 1, "new_bonds_angstrom": {"Zn41–O125": 1.94, "Zn53–O92": 2.12, "Zn53–O139": 2.11, "O92–Zn246": 1.91, "O108–Zn246": 1.79, "O112–Zn246": 1.78}, "broken_bonds_angstrom": {"Zn41–O61": 2.85, "Zn53–O73": 3.27}}]}}, {"charge": "−2", "formation_energy_eV": {"HSE06": 9.92, "HISS": 11.04, "r²SCAN": 8.26}, "in_HSE06": {"net_spin_moment_mu_B": 0, "atoms": [{"atom": "Zn246", "bonds_angstrom": {"O112": 1.837, "O108": 1.988, "O92": 2.022, "O206": 2.023}, "bond_angles_degrees": [84.2, 91.4, 108.2, 110.4, 115.6, 132.9], "iao_charge": 1.54}, {"atom": "Ga2", "bonds_angstrom": {"O73": 1.786, "O227": 1.88, "O225": 1.917, "O68": 1.923}, "bond_angles_degrees": [90.9, 92.8, 105.8, 113.2, 114.3, 131.8], "iao_charge": 1.02, "iao_charge_in_the_clean_stack": 1.02}, {"atom": "O84", "bonds_angstrom": {"In26": 2.01, "In38": 2.12, "In39": 2.143}, "bond_angles_degrees": [108.1, 112.3, 125.5], "iao_charge": -0.84, "iao_charge_in_the_clean_stack": -0.79}, {"atom": "O231", "bonds_angstrom": {"Ga10": 1.885, "In21": 2.073, "In39": 2.125}, "bond_angles_degrees": [100.6, 128.3, 130.5], "iao_charge": -0.84, "iao_charge_in_the_clean_stack": -0.78}, {"atom": "Zn45", "bonds_angstrom": {"O228": 1.921, "O72": 1.956, "O189": 2.054, "O187": 2.064}, "bond_angles_degrees": [83.9, 88.2, 106.5, 113.9, 116.6, 141.1], "iao_charge": 1.5, "iao_charge_in_the_clean_stack": 1.5}, {"atom": "O63", "bonds_angstrom": {"Ga13": 1.866, "Ga7": 1.872, "In27": 2.388}, "bond_angles_degrees": [115.5, 117.4, 125.3], "iao_charge": -0.86, "iao_charge_in_the_clean_stack": -0.89}, {"atom": "Zn50", "bonds_angstrom": {"O74": 1.92, "O125": 1.93, "O108": 1.978, "O92": 2.079}, "bond_angles_degrees": [83.0, 100.6, 109.4, 115.6, 122.1, 126.0], "iao_charge": 1.51, "iao_charge_in_the_clean_stack": 1.54}, {"atom": "O81", "bonds_angstrom": {"Ga9": 1.834, "Ga14": 1.851, "In22": 2.118}, "bond_angles_degrees": [104.0, 124.0, 130.4], "iao_charge": -0.82, "iao_charge_in_the_clean_stack": -0.89}], "new_bonds_angstrom": {"Ga2–O227": 1.88, "In35–O69": 2.43, "Zn47–O103": 2.0, "Zn50–O108": 1.98, "Zn50–O125": 1.93, "Zn53–O92": 1.91, "Zn53–O139": 2.1, "O92–Zn246": 2.02, "O108–Zn246": 1.99, "O112–Zn246": 1.84, "O206–Zn246": 2.02}, "broken_bonds_angstrom": {"Ga2–O84": 3.1, "Ga2–O231": 3.1, "Zn45–O63": 2.91, "Zn50–O81": 3.51, "Zn50–O103": 3.69, "Zn50–O135": 3.43, "Zn53–O73": 3.7, "Zn53–O227": 2.45}, "largest_move_of_a_host_atom_angstrom": {"within 5 Å": 1.57, "beyond": 1.1}, "included_correction_for_periodic_images_eV": -0.19, "near_atoms_angstrom": {"O108": [0.69, 1.52, 0.29], "Zn246": [-1.23, 1.32, -0.16], "Zn50": [0.53, 0.23, 1.78], "O112": [-1.67, -0.18, -1.13], "O125": [0.58, -1.63, 1.29], "O92": [-1.44, 0.89, 1.8], "Si159": [-2.58, -1.37, -0.66], "Si166": [1.77, 2.69, 0.31], "Si148": [1.2, -2.95, 0.74], "O123": [-1.77, -2.76, -0.84], "O199": [1.68, -3.0, -0.82], "O124": [-3.16, -1.38, 0.9], "O74": [1.61, 0.21, 3.37], "O206": [-2.8, 2.6, -0.1], "O240": [3.29, 2.09, 0.38], "O67": [1.62, 3.54, -1.04], "In22": [-2.31, 2.81, 2.15], "O61": [0.1, -4.14, 1.15], "O81": [-0.68, 3.05, 3.49], "Ga9": [0.3, 4.41, 2.74], "In21": [3.45, 0.43, 4.2], "O227": [-3.51, 1.87, 3.76], "O68": [-4.17, -0.75, 3.61], "Ga14": [-0.61, 2.3, 5.18], "In26": [-1.99, -2.58, 5.5], "O189": [-0.72, -5.22, 3.66], "Ga2": [-4.25, 0.62, 4.95], "O231": [4.27, -1.23, 5.13], "O225": [5.08, 1.55, 5.04], "O187": [-1.32, 3.76, 6.2], "In39": [-5.27, -2.61, 4.44], "O73": [-3.55, 0.72, 6.59], "O84": [-3.89, -2.26, 6.05], "O228": [-1.95, -4.55, 5.92], "Ga10": [3.58, -1.03, 6.87], "Zn45": [-0.32, 5.48, 5.65], "Ga13": [0.61, -2.51, 7.86], "O72": [1.57, 5.5, 6.18], "O63": [0.33, -4.32, 8.22], "In38": [-4.13, -2.94, 8.04], "In27": [2.02, 4.99, 8.18], "Ga7": [-1.28, -4.73, 9.09]}}, "change of HSE06's formation energy in a cell of twice the area, eV": 0.29, "higher_forms_without_the_electronic_search": {"r²SCAN": [{"eV_higher": 0.78, "net_spin_moment_mu_B": 0, "new_bonds_angstrom": {"Zn47–O103": 2.0, "Zn50–O108": 1.99, "Zn53–O92": 1.95, "O92–Zn246": 2.02, "O108–Zn246": 1.97, "O112–Zn246": 1.86, "O125–Zn246": 1.94}, "broken_bonds_angstrom": {"Zn45–O63": 2.73, "Zn50–O103": 3.32, "Zn50–O135": 2.67, "Zn53–O73": 3.38}}, {"eV_higher": 0.98, "net_spin_moment_mu_B": 0, "new_bonds_angstrom": {"Zn41–O125": 1.94, "Zn53–O92": 2.06, "Zn53–O139": 2.16, "O92–Zn246": 1.94, "O108–Zn246": 1.83, "O112–Zn246": 1.81}, "broken_bonds_angstrom": {"Zn41–O61": 2.86, "Zn45–O63": 2.66, "Zn50–O135": 2.63, "Zn53–O73": 3.46}}, {"eV_higher": 1.13, "net_spin_moment_mu_B": 0, "new_bonds_angstrom": {"Zn53–O92": 2.0, "O92–Zn246": 2.04, "O108–Zn246": 1.89, "O112–Zn246": 1.88, "O125–Zn246": 1.97}, "broken_bonds_angstrom": {"Zn45–O63": 2.61, "Zn50–O135": 2.76, "Zn53–O73": 3.54}}]}}], "to_add_to_HSE06's_formation_energies_eV": {"with Si from amorphous SiO₂ that is in equilibrium with the element O": -8.58}, "charges_tried_and_not_held": {"r²SCAN": {"+4": "a hole lay in the stack's own filled states, wholly or in part", "+3": "a hole lay in the stack's own filled states, wholly or in part", "+2": "a hole lay in the stack's own filled states, wholly or in part"}}, "agreement_of_the_functionals": {"formation_energies_of_one_sign": "5 of 5"}, "run_times": ["r²SCAN relaxation in our DFT code, 39 runs (245 atoms): 64 to 1,363 s each on 16 vCPUs (AMD EPYC, AMD EPYC 9755, Intel Xeon, Intel Xeon 6975P-C).", "search of the defect's forms with the learned potential PET-MAD, 2 runs (245 atoms): 205 to 238 s each on 16 vCPUs (AMD EPYC, Intel Xeon).", "r²SCAN single point with a search for lower states in our DFT code, 7 runs (245 atoms): 119 to 719 s each on 16 vCPUs (AMD EPYC, Intel Xeon).", "r²SCAN rough single points on the proposed forms in our DFT code, 6 runs (245 atoms): 66 to 180 s each on 16 vCPUs (AMD EPYC, Intel Xeon).", "relaxations with a learned potential, and not DFT, 7 runs (245 atoms): 7 to 18 s each on one shared H100.", "HSE06 relaxation in our DFT code, 3 runs (245 atoms): 499 to 1,613 s each on 16 vCPUs (AMD EPYC, Intel Xeon).", "HSE06 single point with a search for lower states in our DFT code (245 atoms): 36 s on one H200.", "HSE06 relaxation in our DFT code, 4 runs (245 atoms): 890 to 2,958 s each on 32 vCPUs (AMD EPYC, Intel Xeon).", "HSE06 relaxation in our DFT code, 7 runs (245 to 490 atoms): 46 to 179 s each on one H100.", "HSE06 single point with a search for lower states in our DFT code, 8 runs (245 atoms): 37 to 210 s each on one H100.", "HISS single point with a search for lower states in our DFT code, 5 runs (245 atoms): 53 to 98 s each on one H100.", "HISS single point with a search for lower states in our DFT code (245 atoms): 61 s on one H200.", "TASK single point with a search for lower states in our DFT code, 5 runs (245 atoms): 12 to 19 s each on one H100.", "TASK single point with a search for lower states in our DFT code (245 atoms): 170 s on 16 vCPUs (AMD EPYC).", "r²SCAN relaxation in our DFT code (245 atoms): 17 s on one H100.", "HSE06 relaxation in our DFT code (490 atoms): 28 s on one H200."]}